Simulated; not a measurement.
{"formula": "In", "space_group": "I4/mmm", "property": "sound speeds, the Debye temperature, and rough estimates of the thermal conductivity", "method": {"name": "Christoffel's equation for sound, starting from the crystal as relaxed in vdW-DF2", "program": "VASP 6.6.1", "run_in": "vdW-DF2", "by_quantity": ["Debye temperature, longitudinal speed of sound, transverse speed of sound: vdW-DF2, from the elastic constants"], "in_general": "The elastic constants, from strained cells in the ground state's own method, give the speeds and the Debye temperature. Cahill's model gives the conductivity of a glass, and Slack's formula a rough one for the crystal, with no scattering calculated and the anharmonicity guessed from Poisson's ratio. In our test on 51 measured crystals, with r²SCAN's elastic constants, Slack's was typically off by a factor of 2.6, either way. The ground state's own program gives the stresses. Our own scripts fit the elastic constants to them, and apply the published formulas."}, "structure": {"cell": {"a": 3.432, "c": 5.589}, "sites": [["In", "2a", 0, 0, 0]], "relaxed_in": "vdW-DF2", "starting_structure": "a measured one from the Crystallography Open Database"}, "values": {"longitudinal_sound_speed_of_a_polycrystal_in_km/s": 1.99, "shear_sound_speed_of_a_polycrystal_in_km/s": 0.64, "Debye_mean_of_the_sound_speeds_in_km/s": 0.67, "highest_sound_speed_in_any_direction_in_km/s": 2.31, "lowest_sound_speed_in_any_direction_in_km/s": 0.46, "acoustic_impedance_of_a_polycrystal_in_MRayl": 11.5, "Debye_temperature_from_the_elastic_constants_in_K": 62, "least_lattice_thermal_conductivity_at_300_K_by_Cahill's_model_in_W/(m_K)": 0.17, "lattice_thermal_conductivity_at_300_K_by_Slack's_formula_in_W/(m_K)": null}, "notes_on_the_results": {"notes": ["Sound, from the elastic constants by VASP's vdW-DF2: in a polycrystal 1.99 km/s lengthwise and 0.64 in shear, from a bulk modulus of 19.8 GPa, a shear modulus of 2.3 GPa and a density of 5.79 g/cm³. Its acoustic impedance is 11.5 MRayl.", "The three waves' speeds in km/s are 2.31, 0.57 and 0.46 along a; 1.84, 0.46 and 0.46 along c. Over all directions they range from 0.46 to 2.31.", "Debye temperature: 62 K, from a mean speed of 0.67 km/s, which is over the single crystal's directions and weights the slowest waves most.", "Cahill's model gives 0.17 W/(m K) at 300 K for the conductivity that its lattice would have as a glass, which is roughly the least that it could have.", "In vdW-DF2 it is a metal, whose electrons carry and scatter heat, so Slack's estimate is left out."]}, "run_times": {"this_calculation": ["The learned potential PET-OMat, finite-difference Hessian to precondition DFT's relaxation, 4 runs (1 atom): 1 s each on 4 vCPUs (AMD EPYC), summing to 4 s.", "VASP, vdW-DF2 relaxation in a fixed cell for the elastic constants, 4 runs (1 atom, 24×24×24 k-mesh, 1 step): 67 s to 3.2 min each on 16 vCPUs, summing to 9.2 min.", "Together these used 2.4 vCPU-hours."]}}